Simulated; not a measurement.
{"formula": "LaNpO2Cl2", "space_group": "P4mm", "property": "magnetic ordering temperature, exchange couplings and magnons", "method": {"name": "r²SCAN+U (U = 1 eV on Np) fit to collinear orders' energies, with a classical Monte Carlo", "program": "The DFT code and UppASD 6.0.2", "known_error": "Our tests had too few crystals with such spins to give its error."}, "notes": ["These values belong to the calculated collinear order, which may well not be the real one, and another order would have others.", "The couplings are from the energies of collinear orders, with the relaxed crystal held. 16 runs were made, in cells of up to 24 atoms. The k-meshes have 24 to 54 points. The order's distortion, which is averaged out of the structure, is left out of these runs too. It lowers the calculated order, so the model can understate that order's stability and its ordering temperature.", "The Curie–Weiss temperature is much rougher than an ordering temperature, and can have the wrong sign where couplings compete.", "With the same couplings, quantum spins S would have mean-field and Curie–Weiss temperatures (S + 1)/S times as large as these classical ones.", "With a U the couplings and magnons may still be too strong. Classical spins order too low, which can hide that in the temperature.", "The remaining notes are on the crystal's structure and ground state.", "The ground state's moments on neptunium are the spins alone, without the orbital moments that spin–orbit coupling brings. The real moments on neptunium, and their order, may be quite different, or they may vanish.", "With spin–orbit coupling a gap in r²SCAN+U is usually too narrow, so it needn't be nearer the real one than the gap without.", "r²SCAN+U can choose the wrong magnetic order, or give one to a crystal that really has none."], "caution": "Some of these results are doubtful; see the notes after them.", "values": {"curie_temperature_K": null}, "structure": {"cell": {"a": 4.078, "c": 6.921}, "sites": [["La", "1a", 0, 0, 0], ["Np", "1b", 0.5, 0.5, 0.353], ["O", "2c", 0.5, 0, 0.1772], ["Cl", "1a", 0, 0, 0.5407], ["Cl", "1b", 0.5, 0.5, 0.8037]], "relaxed_in": "r²SCAN+U (U = 1 eV on Np)", "starting_structure": "a calculated one from the Open Quantum Materials Database"}, "ground_state": {"method": "r²SCAN+U", "program": "dft", "energy_above_hull_meV_per_atom": 3, "magnetic_order": "ferromagnetic", "kind_of_order_is_decided_in_this_method": false}, "notes_on_the_results": {"notes": ["Because of the f moments of Np, none of the figures below is given as a value.", "They are fitted to E = −Σ J e·e over pairs of unit vectors, so a positive J favours parallel spins. There are 5 couplings, out to 8.2 Å, which take in those of longer bonds. The fit misses the energies by 0.01 meV per spin, where those energies span 2.5 meV per spin. The spins are Np 4.0 μB, by the orders' net moments. Spin–orbit coupling is left out, and the functional describes the f moments of Np badly, so what follows may be far from the truth.", "The chief couplings in meV, each with the first atom's number of such neighbours: Np–Np +0.60 (4 at 4.08 Å), +0.27 (4 at 5.77 Å), +0.02 (2 at 6.92 Å), +0.01 (8 at 8.03 Å), −0.08 (4 at 8.16 Å).", "All of one atom's couplings add up to: Np +3.25 meV.", "In the model this order is stable against every small turn, so no spiral, canting or other order lies lower.", "In a classical Monte Carlo (UppASD) it orders at 7.7 K, against 13 K in mean field. The Curie–Weiss temperature is +13 K for these classical spins.", "Magnons, by UppASD's linear spin-wave theory without anisotropy: their band is 2.5 meV wide, and the stiffness D of ħω = Dq² is 3.9 meV Å², the geometric mean of three principal values that run from 1.3 to 6.9. That is an exchange stiffness A of 0.06 pJ/m.", "The remaining notes are on the crystal's structure and ground state.", "The magnetic order is undecided, since the lowest states are too close to rank with confidence.", "An order of the f orbitals shifts atoms by up to 0.02 Å, which is averaged out in the structure that is given."]}, "run_times": {"this_property": ["r²SCAN+U single point, 14 runs (spin-polarised): from 31 s (12 atoms, 54 k-points) to 24 min (24 atoms, 24 k-points) on 4 vCPUs, summing to 63 min.", "r²SCAN+U single point, 2 runs (24 atoms, 25 k-points, spin-polarised): 77 s to 2.2 min each on 16 vCPUs (Intel Xeon).", "UppASD, classical Heisenberg Monte Carlo temperature scan with the model's ground state and spin waves (1 spin and 11 couplings per cell, supercells of some thousands of spins): 17 s on 16 vCPUs (Intel Xeon).", "Together these used 5.2 vCPU-hours."]}}